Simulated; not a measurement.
{"formula": "Ba6Te3Se2S", "space_group": "C2/m", "property": "spin–orbit splittings at the band edges", "method": {"name": "r²SCAN with spin–orbit coupling", "program": "dft", "known_error": "In our tests on 11 semiconductors with no atom heavier than tellurium, r²SCAN's split-off energies were typically 5% under the measured ones (in Carrier and Wei, arXiv:cond-mat/0403409), while its gaps are usually too narrow, and its spin splittings have had only one test against measurement (Sakano et al., arXiv:1205.3005)."}, "notes": ["The bands, and so the gap, were made self-consistent with spin–orbit coupling, with no atom moved.", "The crystal has an inversion, which with time reversal keeps every level twofold, so no band's spins are split.", "Coordinates of k are in the reciprocal axes of the conventional cell.", "The remaining notes are on the crystal's structure and ground state.", "The gap in r²SCAN+rVV10 is typically 20 to 30% too narrow, by our tests.", "With spin–orbit coupling a gap in r²SCAN+rVV10 is usually too narrow, so it needn't be nearer the real one than the gap without."], "values": {"r²SCAN_gap_without_the_coupling_eV": 1.98, "r²SCAN_gap_with_the_coupling_eV": 1.76, "valence_top_at": "Γ", "conduction_bottom_at": "zone-boundary point k = (1, 0, 0)", "valence_spin_splitting_meV": 0, "valence_spin_splitting_coefficient_α_eV_Å": 0, "conduction_spin_splitting_meV": 0, "conduction_spin_splitting_coefficient_α_eV_Å": 0}, "structure": {"cell": {"a": 20.895, "b": 4.782, "c": 9.597, "beta": 103.52}, "sites": [["Ba", "4i", 0.1607, 0, 0.5899], ["Ba", "4i", 0.1699, 0, 0.0751], ["Ba", "4i", 0.4974, 0, 0.2642], ["Te", "2a", 0, 0, 0], ["Te", "4i", 0.3324, 0, 0.6659], ["Se", "4i", 0.334, 0, 0.1678], ["S", "2c", 0, 0, 0.5]], "relaxed_in": "r²SCAN+rVV10", "starting_structure": "a calculated one from the Alexandria database"}, "ground_state": {"method": "r²SCAN+rVV10", "program": "dft", "energy_above_hull_meV_per_atom": 21, "magnetic_order": "none"}, "notes_on_the_results": {"notes": ["Without the coupling, neither edge is a threefold level that lies clear of the other bands, so no split-off energy is given."]}, "run_times": {"this_property": ["r²SCAN single point, 2 runs (12 atoms): 13 s (24 k-points) and 29 s (96 k-points) on 4 vCPUs (AMD EPYC).", "r²SCAN single point with band energies, 2 runs (12 atoms, 24 k-points): 11 s (bands at 74 k-points) and 11 s (bands at 45 k-points) on 16 vCPUs (AMD EPYC).", "r²SCAN single point with band energies (12 atoms, 24 k-points, bands at 11 k-points): 10 s on 4 vCPUs (AMD EPYC).", "r²SCAN+SOC single point with band energies (12 atoms, 24 k-points, with a search for the band edges over many further k-points): 23 s on 16 vCPUs (AMD EPYC).", "Together these used 15 vCPU-minutes."]}}